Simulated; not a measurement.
{"formula": "Sc2Mn3Ir", "space_group": "C2/m", "property": "relaxed structure and formation energy", "method": {"name": "r²SCAN", "program": "dft", "known_error": "On magnetic metals in our tests, it missed measured formation enthalpies by 0.08 eV per atom and volumes by 2% on average. Its competing phases and elements may have used one too. Put on one zero, their energies agreed within 0.13 meV per atom in nine of ten, but about one magnetic run in fifty ended in another state."}, "notes": ["The hull is built from a list of measured and predicted phases of these elements, in the same method. Most of those were relaxed by a learned potential and then loosely by DFT, which in a few left the potential's cell as it was.", "In our tests the cohesive energies of 22 transition metals missed by 0.4 eV per atom on average, and a compound carries its elements' errors in proportion.", "The states at the Fermi level are averaged over about 0.1 eV.", "A label such as Mn1 counts that element's sites, in the structure's order.", "r²SCAN can give a metal moments that are too large, or that the real one lacks, and can choose the wrong order.", "r²SCAN's large moments on Mn made several metals' volumes over 5% too large in our tests."], "caution": "Some of these results are doubtful; see the notes after them.", "structure": {"cell": {"a": 8.618, "b": 5.236, "c": 5.213, "beta": 123.91}, "sites": [["Sc", "4i", 0.3739, 0, 0.6214], ["Mn", "2a", 0, 0, 0], ["Mn", "4e", 0.25, 0.25, 0], ["Ir", "2c", 0, 0, 0.5]], "relaxed_in": "r²SCAN", "before_relaxation": {"source": "a calculated one from the Alexandria database", "space_group": "C2/m", "cell": {"a": 8.371, "b": 5.086, "c": 5.178, "beta": 123.4}, "sites": [["Sc", "4i", 0.3754, 0, 0.6279], ["Mn", "2a", 0, 0, 0], ["Mn", "4e", 0.25, 0.25, 0], ["Ir", "2c", 0, 0, 0.5]]}}, "values": {"formation_energy_eV_per_atom": -0.473, "energy_above_hull_meV_per_atom": 0, "cohesive_energy_eV_per_atom": 4.62, "band_gap_eV": 0.0, "states_at_fermi_level_per_eV_per_atom": 0.74, "unenhanced_sommerfeld_coefficient_mJ_per_K2_per_mol_of_atoms": 1.74, "density_g_per_cm3": 7.6, "volume_Å3_per_atom": 16.27, "magnetic_order": "ferrimagnetic", "kind_of_order_is_decided_in_this_method": false, "net_moment_μB_per_formula_unit": 2.34, "formation_energy_with_spin_orbit_eV_per_atom": -0.475, "band_gap_with_spin_orbit_eV": 0.0, "states_at_fermi_level_with_spin_orbit_per_eV_per_atom": 0.75, "dimensions_of_bonding": 3, "is_polar": false, "nearest_neighbours_Å": {"Mn–Mn": 2.52, "Mn–Ir": 2.61, "Sc–Ir": 2.92}, "neighbours": {"Sc": "3 Ir (1 at 2.92 and 2 at 3.03 Å), 9 Mn at 3.00 to 3.09 Å and 4 Sc (1 at 3.07, 2 at 3.16 and 1 at 3.28 Å)", "Mn1": "4 Mn at 2.52 Å, 2 Ir at 2.61 Å and 6 Sc (2 at 3.04 and 4 at 3.09 Å) [icosahedron]", "Mn2": "4 Mn (2 at 2.52 and 2 at 2.62 Å), 2 Ir at 2.62 Å and 6 Sc (2 at 3.00, 2 at 3.02 and 2 at 3.08 Å) [icosahedron]", "Ir": "6 Mn (2 at 2.61 and 4 at 2.62 Å) and 6 Sc (2 at 2.92 and 4 at 3.03 Å) [icosahedron]"}, "lowest_mixture_of_other_formulas": [{"formula": "Sc6Mn23", "space_group": "Fm-3m", "share_of_atoms": 0.439, "formation_energy_eV_per_atom": -0.098, "structure_is_by_analogy": true}, {"formula": "ScIr", "space_group": "Pm-3m", "share_of_atoms": 0.333, "formation_energy_eV_per_atom": -1.122, "structure_is_from": "the Materials Project"}, {"formula": "ScMn2", "space_group": "Fd-3m", "share_of_atoms": 0.227, "formation_energy_eV_per_atom": -0.138, "structure_is_by_analogy": true}], "energy_above_that_mixture_meV_per_atom": -24}, "notes_on_the_results": {"notes": ["DFT reaches this structure both by itself and after a learned potential has taken the relaxation's first steps. No distortion of lower symmetry was looked for, except any that an order of spins or orbitals brings, so the crystal may be unstable against one.", "The values with spin–orbit coupling rest on a further run, with no atom moved and the spins started at 58° to c. All the others leave it out. The coupling's change in the states at the Fermi level is only rough, above all near a band's edge, since its tetrahedra aren't corrected for the bands' curvature.", "The formation energy is relative to hcp Sc (ferromagnetic in r²SCAN, unlike the real metal; the moments lower it by about 40 meV per atom), antiferromagnetic δ-Mn (lower in r²SCAN than its usual form) and fcc Ir.", "No other structure of this formula was found to lie lower.", "The magnetic order is undecided, since most of the net moment is that of Mn spins, alone or in chains or layers, on which the other spins' couplings largely cancel, and no order was obtained that differs only in that these alternate.", "A non-collinear magnetic order, of which none was calculated, is likely to be lower.", "The starting and relaxed structures are both distorted forms of one more symmetric crystal, but about different axes of it. So the two cells' axes are turned against each other, and their lengths and sites can't be compared one by one. The given structure, and any values by direction, are those of one domain of that distortion. A mixture of domains, or warmth, could average the distortion out."]}, "run_times": {"relaxation_and_ground_state": ["The learned potential PET-OMat, first guess at the structure, which DFT may not use (6 atoms): 8 s on 4 vCPUs (Intel Xeon).", "r²SCAN single point, 3 runs (6 atoms, spin-polarised): from 35 s (105 k-points) to 99 s (5×5×5 k-mesh) on 4 vCPUs (Intel Xeon), summing to 3.0 min.", "r²SCAN relaxation, 3 runs (spin-polarised): from 4 s (6 atoms, 392 k-points, 5 steps) to 6 s (6 atoms, 448 k-points, 10 steps) on one H100 GPU, summing to 16 s.", "r²SCAN relaxation, 7 runs (spin-polarised): from 14 s (6 atoms, 7×7×7 k-mesh, 5 steps) to 78 s (6 atoms, 10×10×10 k-mesh, 5 steps) on 16 vCPUs (AMD EPYC), summing to 5.2 min.", "r²SCAN relaxation, 2 runs (6 atoms, spin-polarised): 14 s (144 k-points, 2 steps) and 21 s (180 k-points, 5 steps) on 4 vCPUs (Intel Xeon).", "r²SCAN single point, 5 runs (spin-polarised, light settings): from 12 s (6 atoms, 8×8×8 k-mesh) to 3.2 min (12 atoms, 256 k-points) on 4 vCPUs, summing to 5.5 min.", "r²SCAN single point, 4 runs (spin-polarised, light settings): from 19 s to 59 s (both of those: 12 atoms, 256 k-points) on 16 vCPUs, summing to 2.0 min.", "r²SCAN single point with band energies (6 atoms, 10×10×10 k-mesh, bands at 629 k-points, spin-polarised): 18 s on 16 vCPUs (AMD EPYC).", "r²SCAN single point with density of states (6 atoms, 6×6×6 k-mesh, 12×12×12 k-mesh for the density of states, spin-polarised): 4 s on one H100 GPU.", "r²SCAN+SOC single point with density of states (6 atoms, 6×6×6 k-mesh, 12×12×12 k-mesh for the density of states): 23 s on one H100 GPU.", "Together these used 2.6 vCPU-hours and 42 s of an H100."]}}